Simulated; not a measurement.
{"material": "amorphous Ge₂₃Te₄₁S₃₆", "family": "selector and phase-change alloys", "design": {"base": "Te", "second": "Ge", "second_percent": 23, "third": "S", "third_percent": 36, "fourth": null, "fourth_percent": 0}, "nominal_atomic_percent": {"Ge": 23.0, "S": 36.0, "Te": 41.0}, "method": "One cell of this glass, which learned potentials quenched from the melt and DFT then relaxed. One cell's values scatter about the glass's. The melts were cooled under a load, which was chosen to bring six trial glasses near their measured densities. So fast a quench leaves more disorder than a real glass has, and the composition may really crystallise or unmix. VASP then calculated the cells in r²SCAN+rVV10 at one k-point, without spin. A cell counts as relaxed if no force is over 0.15 eV/Å. A learned potential proposes how the ions follow a strain or a field, and directions in which it slides are pinned. That can leave one cell's modulus a fifth too high. The moduli are Voigt's averages, an upper bound. Neighbours are counted within 0.4 Å of the sum of their covalent radii but not across four-membered rings, and their means are over the atoms. The mean bond length averages each kind of bond's median. The formation energy is from the elements' crystals and molecules, whose runs had their own cutoff and k-meshes, with no correction. The electrons' responses are plain r²SCAN's. The spectrum is of independent electrons on a finer mesh, with the empty bands raised by HSE06's shift. Tauc's line is fitted where α is 100,000 to 400,000 per cm. The index is at 1550 nm, from that spectrum alone. The index leaves out the defects' absorption, below the Tauc gap or under 0.25 eV in r²SCAN. A nearly gapless cell's index can be a fifth from the others'.", "check_against_measurements": {"summary": "Against measurements on chalcogenide films and glasses, this method's mean error, and its root-mean-square error in a change, were: density 3% low and 4% (32 cases, and 1 with no value); Young's modulus 14% low and 20% (32 cases); index 7% high and 11% (18 cases); dielectric constant κ 4% high and 24% (8 cases, and 2 with no value); Tauc gap 22% low and 29% (27 cases). Over amorphous materials of all sorts, they were 1% high and 2% for 50 bond lengths, and 1% high and 13% for 53 coordination numbers. Between like materials the Tauc gap did no better than predicting no change. There were too few cases to judge dielectric constant κ. No formation energy or thermal conductivity was compared.", "properties": {"density": {"bar": "met", "least_change_taken_as_resolved": "10%"}, "Young's modulus": {"bar": "missed, with an error in a change of 20%, against a bar of 13% and 44% for predicting no change", "least_change_taken_as_resolved": "22%"}, "refractive index": {"bar": "missed, with an error in a change of 11%, against a bar of 3.5% and 22% for predicting no change", "least_change_taken_as_resolved": "13%"}, "mean bond length": {"bar": "missed, with an error in a change of 2.7% among films, against a bar of 2% and 22% for predicting no change", "least_change_taken_as_resolved": "4%"}, "mean coordination number": {"bar": "missed, with an error in a change of 13% (15% among films), against a bar of 10% and 69% for predicting no change", "least_change_taken_as_resolved": "17%"}}, "failed": {"Tauc gap, between like materials": "an error in a change of 29%, against a bar of 9% and 24% for predicting no change"}}, "caution": "Some of these results are doubtful; see the notes after them.", "atoms_in_the_cell": {"Ge": 23, "S": 36, "Te": 41}, "density_g_per_cm3": 4.252, "youngs_modulus_gpa": 22.619, "mean_coordination": 2.48, "mean_bond_length_angstrom": 2.459, "formation_energy_ev_per_atom": -0.11, "refractive_index": 3.407, "tauc_gap_ev": 0.831, "bulk_modulus_gpa": 16.424, "shear_modulus_gpa": 8.902, "hse06_gap_between_levels_at_gamma_ev": 0.919, "failures": ["It gave no response to a field. Its Born charges missed their sum rule by over 0.1 e an atom, as a stalled run's can, and it is left out."], "structure_from_the_learned_potential": {"cubic_cell_side_angstrom": 14.537, "positions_angstrom": {"Ge": [[3.711, 10.461, 3.788], [0.705, 4.191, 6.217], [13.489, 0.893, 13.638], [13.2, 1.173, 5.639], [3.837, 4.223, 1.861], [13.723, 2.52, 8.703], [11.836, 11.86, 8.48], [7.054, 2.458, 6.617], [2.772, 7.422, 2.038], [9.266, 6.791, 2.252], [8.047, 8.886, 0.06], [3.956, 13.003, 1.583], [4.785, 9.828, 0.541], [8.619, 12.231, 14.533], [9.088, 4.778, 8.109], [0.495, 4.849, 2.751], [12.598, 2.122, 2.293], [2.49, 3.252, 8.994], [8.836, 5.372, 4.778], [3.28, 11.308, 7.317], [5.369, 1.211, 1.059], [0.104, 12.471, 6.647], [14.413, 3.889, 11.822]], "S": [[5.182, 1.452, 7.337], [5.454, 2.866, 2.591], [3.242, 0.458, 0.905], [13.426, 5.825, 12.211], [2.216, 13.162, 6.668], [13.548, 13.589, 5.033], [12.206, 1.334, 7.618], [0.87, 6.511, 1.311], [11.588, 1.878, 4.28], [5.576, 10.03, 2.616], [4.145, 6.053, 3.113], [4.792, 12.315, 8.573], [12.969, 2.512, 10.771], [2.905, 12.518, 3.48], [8.364, 2.671, 8.429], [2.732, 4.45, 7.113], [0.465, 5.849, 4.765], [12.978, 4.327, 2.09], [10.344, 4.754, 6.261], [10.321, 13.32, 9.247], [1.798, 4.515, 10.717], [1.166, 1.484, 8.71], [9.313, 4.605, 2.751], [8.768, 10.399, 1.471], [0.623, 2.161, 5.265], [13.753, 4.569, 7.825], [3.703, 7.953, 0.102], [6.347, 9.832, 13.472], [13.836, 12.88, 8.694], [0.357, 2.764, 13.668], [7.362, 7.063, 1.135], [2.073, 8.987, 3.426], [4.575, 10.225, 5.798], [1.959, 3.202, 2.539], [3.317, 11.436, 0.095], [9.003, 7.568, 4.352]], "Te": [[11.444, 7.698, 1.064], [12.168, 9.696, 9.964], [1.075, 13.496, 12.979], [10.752, 5.344, 9.985], [0.016, 9.959, 6.143], [8.184, 10.5, 7.402], [2.993, 0.001, 11.292], [1.737, 9.526, 8.4], [5.085, 12.961, 12.321], [6.208, 2.271, 13.379], [5.69, 5.511, 12.642], [10.597, 13.34, 1.532], [6.119, 10.337, 9.359], [6.384, 4.762, 5.509], [11.025, 11.078, 6.146], [0.083, 9.275, 13.643], [10.107, 11.144, 12.363], [6.476, 13.566, 1.97], [3.46, 4.303, 13.801], [4.898, 2.411, 9.545], [0.297, 11.183, 11.62], [11.206, 13.615, 11.481], [9.625, 13.67, 5.41], [12.195, 8.946, 3.553], [13.842, 10.855, 2.463], [10.516, 4.452, 13.917], [7.78, 7.875, 10.344], [14.295, 0.346, 1.661], [7.082, 6.462, 7.92], [10.705, 1.754, 0.464], [9.308, 3.558, 11.631], [4.647, 7.065, 10.582], [7.133, 13.816, 10.73], [10.21, 8.266, 8.696], [12.274, 11.502, 0.264], [7.207, 12.978, 6.56], [8.374, 0.589, 12.852], [0.862, 7.455, 11.68], [7.944, 1.347, 4.519], [9.866, 8.05, 12.965], [3.241, 9.364, 11.242]]}}, "structure_relaxed_by_dft": {"cubic_cell_side_angstrom": 14.653, "positions_angstrom": {"Ge": [[3.543, 10.497, 3.739], [0.67, 4.141, 6.3], [13.641, 1.123, 13.604], [13.183, 1.143, 5.697], [3.828, 4.126, 1.886], [13.694, 2.511, 8.788], [12.109, 11.701, 8.511], [7.054, 2.472, 6.809], [2.842, 7.372, 2.012], [9.46, 6.716, 2.341], [8.256, 9.052, 0.139], [3.853, 13.026, 1.539], [4.79, 9.849, 0.485], [8.269, 12.416, 0.223], [8.956, 4.825, 8.303], [0.594, 4.765, 2.875], [12.626, 2.095, 2.302], [2.403, 3.066, 9.079], [8.809, 5.386, 4.897], [3.384, 11.544, 7.321], [5.401, 1.096, 1.094], [0.22, 12.641, 6.662], [14.529, 4.096, 11.803]], "S": [[5.172, 1.371, 7.359], [5.575, 2.847, 2.481], [3.258, 0.401, 0.817], [13.659, 6.12, 11.98], [2.302, 13.446, 6.784], [13.702, 13.711, 5.047], [12.18, 1.3, 7.692], [0.966, 6.34, 1.326], [11.583, 1.771, 4.275], [5.452, 10.087, 2.598], [4.24, 6.0, 3.07], [5.02, 12.384, 8.583], [12.963, 2.746, 10.871], [2.534, 12.439, 3.242], [8.27, 2.712, 8.675], [2.71, 4.255, 7.2], [0.568, 5.831, 4.856], [13.128, 4.295, 2.346], [10.254, 4.753, 6.454], [10.412, 12.901, 9.381], [1.876, 4.442, 10.763], [0.965, 1.377, 8.857], [9.354, 4.541, 2.903], [8.816, 10.577, 1.616], [0.505, 2.116, 5.354], [13.821, 4.557, 7.896], [3.708, 7.962, 0.049], [6.472, 9.843, 13.654], [13.97, 12.938, 8.707], [0.257, 3.069, 13.757], [7.725, 7.043, 0.95], [1.998, 8.908, 3.389], [4.594, 10.537, 5.676], [2.044, 3.092, 2.793], [3.484, 11.559, 14.512], [8.983, 7.571, 4.377]], "Te": [[11.731, 7.429, 1.309], [12.469, 9.447, 9.78], [1.048, 13.544, 13.09], [10.821, 5.529, 9.989], [0.327, 10.174, 6.05], [8.322, 10.424, 7.435], [3.037, 14.323, 11.33], [1.911, 9.783, 8.515], [5.434, 13.104, 12.352], [6.257, 1.666, 13.295], [6.149, 4.447, 13.518], [10.274, 13.746, 1.668], [6.127, 10.265, 9.309], [6.383, 4.712, 5.585], [11.277, 11.009, 6.132], [0.156, 9.243, 13.638], [10.108, 11.547, 12.698], [6.24, 13.607, 2.378], [3.452, 4.286, 14.0], [4.737, 2.019, 9.635], [14.084, 11.423, 12.107], [11.601, 14.32, 10.938], [10.185, 13.519, 5.562], [12.109, 9.483, 3.219], [13.796, 11.035, 1.867], [11.469, 4.665, 14.162], [7.264, 7.652, 10.725], [14.334, 0.367, 1.507], [6.936, 6.488, 8.141], [10.722, 1.991, 0.434], [9.443, 5.333, 12.448], [4.611, 7.051, 11.309], [7.312, 14.047, 10.499], [9.971, 8.472, 8.866], [12.123, 12.6, 14.59], [7.695, 13.282, 6.728], [9.146, 0.683, 12.213], [1.085, 7.675, 11.553], [7.975, 1.042, 4.917], [10.053, 8.853, 12.91], [3.467, 9.587, 11.199]]}}, "notes_on_the_results": {"known_limit": "A later test found that the cells of amorphous Ge₂₃Te₄₁S₃₆ have partly unmixed. On average, Te is 67% of the atoms in a cell's richer half and 20% in the other, where a random mix would give about 49% and 33%. The means over the cells may therefore depend on their size, and needn't be a uniform film's. "}, "run_times": ["melt and quench on a learned NEP in LAMMPS, and an anneal on PET-MAD-S 1.6, 6 runs (100 atoms): 942 to 2,026 s each on 4 vCPUs (AMD EPYC).", "r²SCAN+rVV10 relaxation in VASP, 6 runs (100 atoms): 963 to 1,762 s each on 16 vCPUs (AMD EPYC, Intel Xeon).", "r²SCAN response to a field in VASP, 3 runs (100 atoms): 3,337 to 8,809 s each on 16 vCPUs (AMD EPYC).", "r²SCAN+rVV10 elastic constants in VASP, 6 runs (100 atoms): 869 to 1,683 s each on 16 vCPUs (AMD EPYC, Intel Xeon).", "HSE06 levels in VASP, 4 runs (100 atoms): 149 to 265 s each on 16 vCPUs (AMD EPYC).", "r²SCAN optical spectrum in VASP, 4 runs (100 atoms): 633 to 903 s each on 16 vCPUs (AMD EPYC).", "r²SCAN+rVV10 force constants in VASP, 2 runs (100 atoms): 639 to 1,025 s each on 16 vCPUs (AMD EPYC, Intel Xeon).", "r²SCAN response to a field in VASP, with no result: 5,976 s on 16 vCPUs (Intel Xeon)."]}